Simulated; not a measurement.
{"formula": "Li2PdH2", "space_group": "I4/mmm", "property": "electric field gradients and quadrupole couplings", "method": {"name": "r²SCAN", "program": "our DFT code", "known_error": "In our tests on 74 crystals, 83 quadrupole couplings of various elements lay typically 10% from the measured ones, and within 25% four times in five, though small ones can be far off."}, "notes": ["The gradients are for atoms at rest. Vzz is the tensor's principal value of largest size. A coupling is the size of eQVzz/h, for the isotope's tabulated quadrupole moment Q (Stone, IAEA, INDC(NDS)-0833, 2021).", "The gradient at Pd is what is left of large parts that cancel. In our repeats of gradients over 0.3 × 10²¹ V/m² that passed our other checks, our DFT code's and VASP's sizes differed by over a quarter at 3 of 36 sites of Pd and 12 of 55 of Pt.", "Our tests had no ²H."], "caution": "Some of these results are doubtful; see the notes after them.", "structure": {"cell": {"a": 3.089, "c": 10.265}, "sites": [["Li", "4e", 0, 0, 0.3543], ["Pd", "2a", 0, 0, 0], ["H", "4e", 0, 0, 0.1627]], "relaxed_in": "r²SCAN", "starting_structure": "a calculated one from the Materials Project"}, "values": {"sites": {"Li": {"Vzz_1e21_V_per_m2": 0.02}, "Pd": {"Vzz_1e21_V_per_m2": -12.6, "asymmetry": 0.0, "isotope": "105Pd", "quadrupole_coupling_size_MHz": 202, "highest_NQR_line_MHz": 60.5}, "H": {"Vzz_1e21_V_per_m2": 0.98, "asymmetry": 0.0, "isotope": "2H", "quadrupole_coupling_size_MHz": 0.067, "highest_NQR_line_MHz": 0.051}}}, "ground_state": {"method": "r²SCAN", "program": "our DFT code", "energy_above_hull_meV_per_atom": 0, "magnetic_order": "none"}, "notes_on_the_results": {"notes": ["At Pd and H, a coarser mesh of k-points may change the gradient by up to a quarter, or by 0.04 × 10²¹ V/m² where it is small.", "At Li the asymmetry comes out as 0.00, with Vzz along c (towards a neighbouring H), and 7Li's coupling and highest NQR line as 0.023 and 0.011 MHz. Only Vzz is given as a value, and it shows only that the gradient is near zero, since in a metal so small a one may be mostly the k-mesh's noise."]}, "run_times": {"this_property": ["Our DFT code, r²SCAN single point with electric field gradients, 2 runs (5 atoms): 7 s (3,969 k-points) and 12 s (8,000 k-points) on 4 vCPUs (AMD EPYC)."]}}